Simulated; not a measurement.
{"formula": "Ca2PuI6", "space_group": "C2/m", "property": "band gap", "method": {"name": "HSE06, without phonons or spin–orbit coupling", "program": "dft", "known_error": "We have no test on such magnets, and in our tests on four magnetic dioxides of actinides HSE06 missed the measured gap by 0.3 eV on average."}, "notes": ["The least direct gap is taken within one spin.", "HSE06 with spin–orbit coupling isn't set up here for magnets.", "Spin–orbit coupling, which is left out, splits a partly filled f shell, and may change this gap markedly.", "Coordinates of k are in the reciprocal axes of the conventional cell.", "The remaining notes are on the crystal's structure and ground state.", "A partly filled 5f shell has several states in r²SCAN, and a calculation can end in one that is up to 0.1 eV per atom above the lowest, with another gap and another ranking of the magnetic orders. In our tests, r²SCAN's volumes for metals with moments on plutonium ran from 6% too small to 10% too large. In our tests, r²SCAN put plutonium's dihalides, Pu₂Cl₅ and Pu₂Br₅ 50 to 150 meV per atom below mixtures of the metal and the trihalide. That is doubtful, since a study of the phase diagram of Pu and PuCl₃ found no lower chloride (Los Alamos report LADC-5728).", "The ground state's moments on plutonium are the spins alone, without the orbital moments that spin–orbit coupling brings. The real moments on plutonium, and their order, may be quite different, and in many such metals they vanish.", "DFT can miss strong correlation in the 5f bands of plutonium, so the real states at the Fermi level may be quite different.", "Without a U, r²SCAN+rVV10 can turn an insulating oxide or halide with moments into a metal.", "r²SCAN+rVV10 can give a metal moments that are too large, or that the real one lacks, and can choose the wrong order."], "caution": "The crystal's structure or ground state is in some doubt; see the notes after the results.", "values": {"band_gap_eV": 1.02, "gap_type": "indirect, but nearly direct", "valence_top_at": "zone-boundary point k = (0, 0, 0.5)", "conduction_bottom_at": "zone-boundary point k = (1, 0, 0)", "least_direct_gap_eV": 1.05, "least_direct_gap_at": "zone-boundary point k = (1, 0, 0)", "band_gap_with_spin_orbit_eV": null}, "structure": {"cell": {"a": 19.151, "b": 4.471, "c": 8.765, "beta": 100.34}, "sites": [["Ca", "4i", 0.3329, 0, 0.6639], ["Pu", "2a", 0, 0, 0], ["I", "4i", 0.1706, 0, 0.0872], ["I", "4i", 0.1667, 0, 0.586], ["I", "4i", 0.4987, 0, 0.7382]], "relaxed_in": "r²SCAN+rVV10", "starting_structure": "a calculated one from the Alexandria database"}, "ground_state": {"method": "r²SCAN+rVV10", "program": "dft", "energy_above_hull_meV_per_atom": 22, "band_gap_eV": 0.0, "band_gap_with_spin_orbit_eV": 0.0, "magnetic_order": "ferromagnetic", "kind_of_order_is_decided_in_this_method": false}, "notes_on_the_results": {"notes": ["Both edges belong to the majority spin.", "The structure was relaxed as a metal's, since r²SCAN+rVV10 leaves it no gap.", "The remaining notes are on the crystal's structure and ground state.", "The magnetic order is undecided, since the lowest states are too close to rank with confidence.", "Spin–orbit coupling takes the ground state's density of states at the Fermi level from 0.08 to 0.00 per eV per atom."]}, "run_times": {"this_property": ["HSE06 single point with band energies (9 atoms, 36 k-points, bands at 4 k-points, spin-polarised): 12 min on 16 vCPUs (Intel Xeon).", "HSE06 single point with band energies (9 atoms, 36 k-points, bands at 4 k-points, spin-polarised): 5.4 min on 32 vCPUs (Intel Xeon).", "PBEsol+U single point, 2 runs (9 atoms, 10 k-points, spin-polarised): 22 to 32 s each on 4 vCPUs (Intel Xeon).", "PBEsol+U search for the lowest filling of the orbitals (9 atoms, 10 k-points, spin-polarised, light settings): 26 s on 4 vCPUs (Intel Xeon).", "Together these used 6.3 vCPU-hours."]}}